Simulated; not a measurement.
{"formula": "CuInP2Se6", "space_group": "P-31c", "property": "dielectric response", "method": {"name": "r²SCAN perturbation theory for the field, and r²SCAN+rVV10 finite displacements for the vibrations, at 0 K", "program": "dft", "known_error": "In our tests against measurements, in r²SCAN, electronic permittivities over 5, in transition metals' compounds, were typically 16% too high (12 crystals)."}, "notes": ["In our tests on crystals that have gaps under 1.5 eV and no Pb or Bi, the electronic permittivity was up to 40% off.", "Our six compounds of Cu had electronic permittivities 15 to 38% too high.", "The indices and the reflectance, at normal incidence, hold well below the gap and above the vibrations, and the polarisability is by Clausius and Mossotti's relation. A single permittivity is a mean over directions, and the single index and the reflectance follow from the mean electronic permittivity. The principal indices are listed lowest first, and the birefringence is their spread.", "Tensors have x along a and y in the plane of a and b, and a Born tensor is that of the atom at its site's listed position, with a row for each direction of the field.", "The listed frequencies are harmonic, at Γ and transverse, with each degenerate set given once, and a negative one is imaginary. Stability away from Γ wasn't calculated.", "The remaining notes are on the crystal's structure and ground state.", "A real form can lie above another if it is made at high pressure or temperature. DFT can also misrank two forms, as r²SCAN puts rutile above anatase, and hcp Co above bcc.", "r²SCAN+rVV10 puts Cu's and Ag's filled d levels too high, so such a compound's gap is typically 0.6 to 1.1 eV too narrow, and can close."], "caution": "Some of these results are doubtful; see the notes after them.", "structure": {"cell": {"a": 6.369, "c": 13.322}, "sites": [["Cu", "2c", "1/3", "2/3", 0.25], ["In", "2a", 0, 0, 0.25], ["P", "4f", "1/3", "2/3", 0.6657], ["Se", "12i", 0.0064, 0.3474, 0.1225]], "relaxed_in": "r²SCAN+rVV10", "starting_structure": "a calculated one from the Materials Project"}, "values": {"static_permittivity": null, "electronic_permittivity": 9.05, "ionic_permittivity": null, "refractive_index": 3.01, "principal_refractive_indices": [2.449, 3.252, 3.252], "birefringence": 0.802, "reflectance_below_the_gap": 0.251, "electronic_polarisability_Å3_per_formula_unit": 40.7, "static_permittivity_tensor": null, "electronic_permittivity_tensor": [[10.6, 0, 0], [0, 10.6, 0], [0, 0, 6.0]], "born_charges_e": [{"site": "Cu", "mean": 1.36, "tensor": [[1.64, 0, 0], [0, 1.64, 0], [0, 0, 0.8]]}, {"site": "In", "mean": 3.59, "tensor": [[4.38, 0, 0], [0, 4.38, 0], [0, 0, 2.03]]}, {"site": "P", "mean": 1.9, "tensor": [[2.72, -0.2, 0], [0.2, 2.72, 0], [0, 0, 0.27]]}, {"site": "Se", "mean": -1.46, "tensor": [[-2.41, 0.59, -0.08], [0.32, -1.4, 0.34], [-0.02, 0.13, -0.56]]}], "infrared_active_frequencies_cm-1": [-25, 34, 46, 76, 98, 111, 121, 127, 160, 167, 188, 301, 425, 437], "permittivity_that_each_adds": null, "other_optical_frequencies_cm-1": [-22, 21, 36, 42, 52, 81, 100, 111, 111, 116, 118, 128, 151, 155, 162, 171, 192, 216, 217, 301, 425, 437, 455, 457], "highest_polar_longitudinal_frequency_cm-1": 440}, "ground_state": {"method": "r²SCAN+rVV10", "program": "dft", "energy_above_hull_meV_per_atom": 13, "magnetic_order": "none"}, "notes_on_the_results": {"notes": ["Those differ slightly, which adds to the error of any difference between the runs, and can by itself fail a check.", "The least direct gap is only 0.54 eV in r²SCAN+rVV10, whose gaps are usually too narrow, so the electronic permittivity and the figures that grow with it may be too large. In our tests r²SCAN's ε∞ was 7% above measurement in GaAs, but 29% in Cu₂O, whose band edge has d states.", "The static permittivity is too unsure to count as a result. A vibration at Γ is imaginary, at 25i cm⁻¹, so in r²SCAN+rVV10 the crystal would distort, unless zero-point motion or heat holds it. The ions' response holds only at a minimum. Moving the atoms along the vibration at 25i cm⁻¹ would lower the space group to P31c. From the electrons and the real vibrations alone, the static permittivity would be 30.1 in the plane of a and b and 6.80 along c, with a mean of 22.3.", "The lowest optical vibration's kinetic energy is 79% Cu and 11% Se, and the highest one's 95% P.", "The structure's symmetry forbids piezoelectricity.", "The remaining notes are on the crystal's structure and ground state.", "The crystal lies 13 meV per atom above another structure of this formula, one from our own calculations in space group P31c."]}, "run_times": {"this_property": ["r²SCAN+rVV10 finite-difference Γ-point phonons with their ground state (20 atoms, 108 k-points): 3.3 min on 16 vCPUs (AMD EPYC).", "r²SCAN DFPT permittivity and Born charges with their ground state (20 atoms, 108 k-points, 256-point k-mesh for the density and further k-points of its own for the field's response): 3.4 min on 16 vCPUs (AMD EPYC).", "r²SCAN+rVV10 finite-difference Γ-point phonons with their ground state (20 atoms, 500 k-points): 24 min on 16 vCPUs (AMD EPYC).", "Together these used 8.2 vCPU-hours."]}}